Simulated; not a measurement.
{"formula": "Ge(SO3)2", "space_group": "P2_1/c", "property": "point defect", "of": {"defect": "interstitial Li"}, "method": {"name": "HSE06 supercell at one k-point, with the atoms held where r²SCAN left them after a search in PBEsol, and corrected for its size", "program": "VASP 6.6.1, with our DFT code for the band gap and the permittivities, and pydefect 0.10.1 for the correction"}, "notes": ["Charges from +1 to −1 were calculated, in a supercell of 72 atoms whose images lie 9.8 Å apart. There, at one mean-value k-point, away from Γ, VASP relaxed seven defect structures with PBEsol, and then, with r²SCAN, the best at each charge that the defect held. A relaxation stops, often at its first step in the second functional, once it is predicted to gain under 4 meV more in the first or 8 meV in the second, and that gain is counted. One that runs out of steps may have up to 50 meV left. The size correction (after Kumagai and Oba) uses a static permittivity of 6.0 to 8.7 by axis.", "Only its likeliest places were calculated, so a lower one may have been missed. Only the nearest neighbours are listed, so longer bonds may be left out.", "The remaining notes are on the crystal's structure and ground state.", "The gap in r²SCAN is typically 20 to 30% too narrow, by our tests."], "caution": "Some of these results are doubtful; see the notes after them.", "values": {"host_band_gap_eV": 5.07, "stable_charges": null, "transition_levels": null}, "structure": {"cell": {"a": 4.907, "b": 6.643, "c": 8.67, "beta": 123.88}, "sites": [["Ge", "2a", 0, 0, 0], ["S", "4e", 0.32, 0.1866, 0.8086], ["O", "4e", 0.206, 0.0934, 0.2457], ["O", "4e", 0.2771, 0.1717, 0.9733], ["O", "4e", 0.3035, 0.7152, 0.5857]], "relaxed_in": "r²SCAN", "starting_structure": "a guess, made by putting other elements into another crystal's structure, and relaxing or resizing it with learned potentials"}, "ground_state": {"method": "r²SCAN", "program": "our DFT code", "energy_above_hull_meV_per_atom": 32, "magnetic_order": "none"}, "notes_on_the_results": {"notes": ["VASP then ran HSE06 on three of the defect's structures and on the perfect cell, with the atoms held. Those are the states that were stable in r²SCAN or might become so, and the hybrid hasn't tested any other charge. The valence-band top is the perfect cell's highest level, moved by r²SCAN's step from its k-point to the true top, and the gap of 5.1 eV is HSE06's by our DFT code.", "The study in r²SCAN has these doubts. At a charge of 0 the electron is loosely trapped. In our tests such ones came out up to 1.1 eV deeper than in HSE06, so that charge's energy and levels aren't settled. A charge more negative than 0 would be unusual for this defect, and isn't counted. Whether a charge more negative than 0 is stable isn't known, since that turns on an energy that this method can't give. The hybrid ran only on its structures, so a level beside a charge of −1 isn't settled here either.", "As the Fermi level rises through the gap, the defect's charge seems to go from +1 to −1. (+1/−1) isn't settled, and came out 4.12 eV above the valence-band top and 0.95 eV below the conduction-band bottom. It takes more than one electron at once (negative U), and there the charge 0 lies 0.35 eV higher.", "Counting from the valence-band top, the study from r²SCAN's energies, in the same gap, has (+1/0) at 3.88 eV; (0/−1) unsettled at 4.41 eV. That study's energy at a charge of 0 isn't plain r²SCAN's, whose self-interaction tends to spread a carrier. The trapped electron's energy is taken from its orbital, as calculated in the same structure without that carrier. Not all of that study's levels are settled.", "At a charge of +1, it has 4 O at 2.17 to 2.36 Å and 1 S at 2.60 Å. At a charge of −1, it has 4 O at 1.93 to 2.27 Å, and 2 O atoms have moved 0.9 Å off their sites.", "With self-interaction taken out, the study in r²SCAN traps an electron 1.19 eV from the conduction-band bottom, at a charge of 0. Methods can differ by half an eV or more on such a carrier, even on one structure.", "At a charge of −1 the defect has more electrons than its kind usually holds. The extra electrons may be trapped on the host's atoms beside it, and no run shows whether they would be lower if trapped far away.", "HSE06 often makes so wide a gap too narrow, by a few tenths of an eV or, in the widest, by over 2 eV, so levels may lie further from one edge or both than is given, and one just inside the true gap may be missed."], "on_the_method": {"known_error": "This sort of defect wasn't checked systematically, but donors' levels deeper than 0.1 eV were 0.3 eV from measured ones on average, and anion vacancies' 0.5 eV."}}, "run_times": {"this_property": ["Our DFT code, r²SCAN single point (18 atoms, 48 k-points): 13 s on 4 vCPUs (Intel Xeon).", "Our DFT code, HSE06 single point with band energies (18 atoms, 24 k-points, bands at 1 k-point): 39 s on 16 vCPUs (AMD EPYC).", "Our DFT code, r²SCAN single point with band energies (18 atoms, 72 k-points, bands at 4 k-points): 13 s on 4 vCPUs (AMD EPYC).", "Our DFT code, r²SCAN DFPT Γ-point phonons, permittivity and Born charges with their ground state (18 atoms, 48 k-points, further k-points of its own for the field's response): 35 s on 16 vCPUs (AMD EPYC).", "pydefect, finite-size charge corrections, 15 runs: 2 to 4 s each on 4 vCPUs (AMD EPYC), summing to 41 s.", "Its runs, timed or not, include those on the perfect crystal, and the semilocal search for the defect's structures."]}}